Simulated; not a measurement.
{"formula": "Sc2Pd9Ag", "space_group": "P4/mmm", "property": "optical response and colour of a metal", "method": {"name": "r²SCAN", "program": "dft", "known_error": "In our tests on 21 metals, its reflectance near 633 nm missed the measured one by 4 percentage points in the median, but by 19 to 28 in copper, TiN and AuAl₂, and in an earlier test by 38 in VN."}, "notes": ["The spectrum is that of independent particles, without local fields or spin–orbit coupling. The free electrons' damping isn't calculated, but taken as 0.1 eV. The transitions between bands are smeared by 0.1 eV, and their lifetimes, which would smooth peaks and dips, are left out.", "A reflectance is a flat surface's at normal incidence, and the colour is that of its mirror reflection in daylight. They and ε are means over polarisations. The film is free-standing and has that mean ε, and the sunlight is AM1.5G. The sphere is far smaller than the wavelength, and a value for a range is a mean over photon energy. The dip is the lowest clear local minimum from 390 to 750 nm, and its place is only rough.", "The lowest plasmon is taken as the first energy at which ε₁ rises through zero with an ε₂ under 2, or under 5 if that zero is sharp. The strongest peak of energy loss can lie far higher. Over 8 eV ε₁ often grazes zero, so the plasmon can be many eV wide, and another zero could have counted. Its energy hasn't been tested against measurement."], "structure": {"cell": {"a": 3.965, "c": 11.937}, "sites": [["Sc", "2g", 0, 0, 0.3315], ["Pd", "1c", 0.5, 0.5, 0], ["Pd", "2e", 0, 0.5, 0.5], ["Pd", "2h", 0.5, 0.5, 0.3347], ["Pd", "4i", 0, 0.5, 0.1687], ["Ag", "1a", 0, 0, 0]], "relaxed_in": "r²SCAN", "starting_structure": "a calculated one from the Alexandria database"}, "values": {"unscreened_plasma_energy_of_free_electrons_eV": 4.01, "least_unscreened_plasma_energy_over_polarisations_eV": 3.46, "polarisation_of_plasmon_and_onset": "across c", "lowest_plasmon_eV": 8.64, "interband_onset_eV": null, "reflectance_percent": {"450 nm": 64, "550 nm": 57, "633 nm": 48, "650 nm": 47}, "permittivity_at_633_nm": {"ε1": 9.9, "ε2": 19}, "dip_in_reflectance": {"wavelength_nm": 670, "reflectance_percent": 47}, "interband_ε2": {"0.5 eV": 75, "0.75 eV": 36, "1 eV": 22, "1.25 eV": 21, "1.5 eV": 20, "2 eV": 21, "3 eV": 13, "5 eV": 6.5}, "colour_CIELAB": {"L*": 80, "a*": -5, "b*": -6, "C*": 8}, "sunlight_absorbed_by_an_opaque_piece_percent": 41, "daylight_through_a_10_nm_film_percent": 16, "width_of_hyperbolic_range_eV": 0.0, "absorption_of_a_small_sphere_in_water_um2_per_um3": {"400 to 700 nm": 13, "700 to 1350 nm": 6.6}, "mean_interband_ε2_from_800_to_2500_nm": 30}, "ground_state": {"method": "r²SCAN", "program": "dft", "energy_above_hull_meV_per_atom": 18, "magnetic_order": "none"}, "notes_on_the_results": {"notes": ["The free electrons' plasma energy is 4.01 eV (4.3 across c and 3.5 along c). The plasmon is given for light polarised across c, where the crystal conducts best. That polarisation's ε₁ first rises through zero at 1.53 eV, but with an ε₂ of 19 that is too damped to count as a plasmon. The lowest zero that is sharp, or has little loss, is the plasmon at 8.64 eV.", "Up to 8 eV, the mean ε₂ of the transitions between bands has a local peak of 31 at 2.4 eV. For light polarised across c, the ε₂ of the transitions between bands is already over 1 at 0.3 eV, the lowest energy that is looked at, so no onset is given. A clear window, in which it stays under 1 just above the plasmon, is looked for only where the plasmon lies under 5 eV.", "Between 0.5 and 5 eV, a small sphere of it in water absorbs with its most prominent peak at 1.72 eV, where its cross-section for each volume is 9.2 μm² per μm³ and ε is 3.0 + 16i for the polarisation that absorbs most. By 5 eV that cross-section has risen further, to 82. The sphere's plasmon needs ε₁ near −3.5 and a small ε₂.", "From 1.32 eV to 1.52 eV, ε₁ is negative for one polarisation and positive for another. But to count as hyperbolic it has to be larger in size than ε₂ in both, and no such range is 0.05 eV wide. Within that stretch it comes nearest at 1.36 eV, where ε is −1.5 + 22i across c and 1.7 + 22i along c."]}, "run_times": {"this_property": ["r²SCAN single point with independent-particle optics (12 atoms, 324 k-points, 162-point k-mesh for the optics, 215 bands, k·p interpolation between the k-points): 3.2 min on 4 vCPUs (AMD EPYC)."]}}